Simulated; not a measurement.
{"formula": "Nb4InB2As", "space_group": "P-6m2", "property": "Bader charges", "method": {"name": "r²SCAN, with Bader's analysis of the density", "program": "our DFT code", "known_error": "In our tests on over 100 crystals, our DFT code's and VASP's mean charges of an element differed by 0.01 e in the median, and by about 0.3 e at most, in perchlorates, where our DFT code's match a calculation with all the electrons."}, "notes": ["Sites are numbered by element in the order of the structure's list, and are given only where an element's atoms differ by 0.05 e or more.", "A Bader charge is not an oxidation state: in a salt it's usually smaller, and in an alloy it also counts how the atoms share the space.", "Our own script averages the atoms' charges, and gives any maximum of the density on a bond between two like atoms of a non-metal or metalloid to those atoms.", "Electrons between the atoms, as in an electride, count as an atom's unless the density has a maximum there."], "structure": {"cell": {"a": 3.322, "c": 13.194}, "sites": [["Nb", "2g", 0, 0, 0.3632], ["Nb", "2h", "1/3", "2/3", 0.1786], ["In", "1a", 0, 0, 0], ["B", "2i", "2/3", "1/3", 0.2679], ["As", "1d", "1/3", "2/3", 0.5]], "relaxed_in": "r²SCAN", "starting_structure": "a calculated one from the Open Quantum Materials Database"}, "values": {"mean_charges_e": {"Nb": 1.23, "In": -0.54, "B": -1.64, "As": -1.1}, "charges_of_unlike_sites_e": {"Nb1": 1.35, "Nb2": 1.11}, "mean_basin_volumes_Å3": {"Nb": 14.1, "In": 24.5, "B": 12.7, "As": 19.7}}, "ground_state": {"method": "r²SCAN", "program": "our DFT code", "energy_above_hull_meV_per_atom": 54, "magnetic_order": "none"}, "run_times": {"this_property": ["Our DFT code, r²SCAN single point with Bader charges (8 atoms, 900 k-points): 17 s on 4 vCPUs (AMD EPYC)."]}}